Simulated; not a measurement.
{"formula": "Cr2O(PO4)", "space_group": "C2/c", "property": "lattice thermal conductivity", "of": {"temperature_K": 300}, "method": {"name": "the phonons' Boltzmann equation with three-phonon, four-phonon and isotope scattering but none by spins, and wave-like tunnelling between branches, on forces from r²SCAN+U", "program": "The DFT code, phono3py 4.13 and FourPhonon 1.3, with our own scripts for the force constants", "known_error": "In our test of r²SCAN near 300 K on 44 crystals that are bonded in three dimensions, it lay typically 13% above single crystals' measured values and 50% above polycrystals', and one in ten was off by a factor of 2. None of those was a metal or a magnet, or held hydrogen."}, "notes": ["The crystal is taken as perfectly ordered, and any mixing of its elements on one kind of site, as in a solid solution, would usually lower the conductivity, and greatly if their masses differ widely.", "The conductivity is a mean over directions, for the perfect lattice as it is at 0 K, whether or not that survives to this temperature.", "The force constants were fitted to the forces in 86 randomly displaced supercells, with Born charges found by perturbation theory with PBEsol+U, on the crystal as relaxed in that, with a U of 2.8 eV on Cr.", "The forces are those of the antiferromagnetic state that was calculated, at 0 K. Heat that the spins carry is left out, and so is their scattering of phonons. That scattering would lower the lattice's part, above all where the spins are disordered. In our test at 300 K, MnF₂, MnO and MnTe, and NiO and Fe₂O₃ with a U, came out at 0.7 to 1.4 times their measured conductivities, but Cr₂O₃ at 3.4 times.", "The strongest bonds set the cubic forces' share, which says little of a loosely held atom.", "The carriers' medians are weighted by the heat that each mode carries, and that of the free path needn't be the product of the other two. These medians follow whichever modes still carry the heat, so more scattering can raise them.", "Branches are counted from the lowest at each wavevector.", "The phonons' mesh has 490 wavevectors, and a listed mode's share of the heat is that of all its equivalent wavevectors together. The modes nearest Γ also stand for the longer waves that the mesh misses, so their shares, and those of the lowest frequencies, depend on the mesh. The four-phonon rates are sampled at random, so the lifetime and share of a mode that is scattered mostly that way can be far off.", "Tunnelling between branches is in the conductivity, and is left out of the shares of the heat and of the medians.", "An element's sites are numbered in the order in which the structure lists them.", "The heat capacity and the diffusivity too are the vibrations' alone.", "Wavevectors q are in the reciprocal axes of the conventional cell.", "The remaining notes are on the crystal's structure and ground state.", "In our tests on oxides, the gap in r²SCAN with a U missed measured ones by 0.5 eV on average, and was about as often too wide as too narrow.", "r²SCAN+U can choose the wrong magnetic order, or give one to a crystal that really has none."], "values": {"conductivity_W_per_m_K": 6.6, "conductivity_by_axis_W_per_m_K": {"a": 9.5, "b": 5.0, "c": 6.3}, "principal_conductivities_W_per_m_K": [5.0, 5.4, 9.6], "isotopically_pure_conductivity_W_per_m_K": 6.7, "conductivity_in_100_nm_grains_W_per_m_K": 4.8, "conductivity_by_axis_within_one_100_nm_grain_W_per_m_K": {"a": 6.9, "b": 4.0, "c": 4.4}, "frequency_below_which_heat_is_carried_in_100_nm_grains_cm-1": {"50%": 125, "90%": 297}, "percent_of_heat_by_the_lowest_three_branches_in_100_nm_grains": 45, "lattice_thermal_diffusivity_mm2_per_s": 2.7, "isochoric_heat_capacity_MJ_per_m3_K": 2.5, "heat_carriers": {"median_free_path_nm": 16, "median_speed_km_per_s": 3.6, "median_lifetime_ps": 4.4, "percent_of_heat_capacity_that_carries_half_the_heat": 1.1}, "frequency_below_which_heat_is_carried_cm-1": {"50%": 89, "90%": 265}, "percent_of_heat_by_frequency_cm-1": {"0 to 50": 22, "50 to 100": 32, "100 to 150": 17, "150 to 200": 12, "200 to 250": 6, "250 to 300": 5, "300 to 350": 2, "over 350": 5}, "percent_of_heat_by_branch": {"1": 22, "2": 24, "3": 12, "4": 5, "5": 6, "6": 3, "7 to 48": 27}, "modes_that_carry_the_most_heat": [{"branch": 3, "at": "q = (0, 0, 1/7)", "equivalent_wavevectors": 2, "frequency_cm-1": 56, "speed_km_per_s": 7.0, "lifetime_ps": 32, "percent_of_heat": 4.1}, {"branch": 1, "at": "q = (1/7, 0, −1/7)", "equivalent_wavevectors": 2, "frequency_cm-1": 36, "speed_km_per_s": 5.0, "lifetime_ps": 58, "percent_of_heat": 3.7}, {"branch": 2, "at": "q = (1/7, 0, 0)", "equivalent_wavevectors": 2, "frequency_cm-1": 33, "speed_km_per_s": 4.5, "lifetime_ps": 52, "percent_of_heat": 2.7}, {"branch": 1, "at": "q = (1/7, 0, 0)", "equivalent_wavevectors": 2, "frequency_cm-1": 32, "speed_km_per_s": 4.3, "lifetime_ps": 50, "percent_of_heat": 2.4}, {"branch": 2, "at": "q = (0, 0, 1/7)", "equivalent_wavevectors": 2, "frequency_cm-1": 38, "speed_km_per_s": 4.7, "lifetime_ps": 38, "percent_of_heat": 2.2}, {"branch": 2, "at": "q = (1/7, 0, −1/7)", "equivalent_wavevectors": 2, "frequency_cm-1": 36, "speed_km_per_s": 4.6, "lifetime_ps": 37, "percent_of_heat": 2.0}, {"branch": 2, "at": "q = (1/7, 1/5, 0)", "equivalent_wavevectors": 4, "frequency_cm-1": 52, "speed_km_per_s": 4.6, "lifetime_ps": 18, "percent_of_heat": 1.9}, {"branch": 2, "at": "q = (0, 1/5, 0)", "equivalent_wavevectors": 2, "frequency_cm-1": 39, "speed_km_per_s": 4.6, "lifetime_ps": 28, "percent_of_heat": 1.9}], "heat_capacity_weighted_anharmonic_linewidth_percent_of_frequency": 1.8, "cubic_forces_at_classical_thermal_displacements_percent_of_harmonic": 14, "four_phonon_percent_of_heat_carrying_phonons_scattering": 23, "tunnelling_percent_of_conductivity": 7}, "structure": {"cell": {"a": 7.382, "b": 8.049, "c": 6.98, "beta": 120.32}, "sites": [["Cr", "4a", 0, 0, 0], ["Cr", "4c", 0.25, 0.25, 0], ["P", "4e", 0, 0.4021, 0.25], ["O", "4e", 0, 0.8639, 0.25], ["O", "8f", 0.0472, 0.2906, 0.1046], ["O", "8f", 0.1902, 0.4807, 0.8785]], "relaxed_in": "r²SCAN+U (U = 1 eV on Cr)", "starting_structure": "a calculated one from the Materials Project"}, "ground_state": {"method": "r²SCAN+U", "program": "dft", "energy_above_hull_meV_per_atom": 40, "magnetic_order": "antiferromagnetic"}, "notes_on_the_results": {"notes": ["The direction of the lowest principal value lies along b.", "The conductivity would be 41% higher without four-phonon scattering, and 1% lower in the relaxation-time approximation.", "Our own correction for the longest sound waves, which phono3py's mesh samples poorly, gives 13% of the conductivity.", "The grains' walls are taken to scatter every phonon. The conductivity in grains includes 0.47 W/(m K) of tunnelling, which was calculated again with the walls' scattering added to the modes' widths. The values by axis within one grain include tunnelling.", "Tunnelling isn't calculated again for the mean values without four-phonon scattering and with one isotope of each element, but is held at 0.47 W/(m K).", "By the fitted force constants, the lowest optical mode at Γ is 77 cm⁻¹, with 98% of its kinetic energy on O (51% on O2 and 46% on O3); and the lowest mode of the waves that double the cell, at q = (1/2, 1/2, 0), is 72 cm⁻¹, with 74% of its kinetic energy on O (42% on O2 and 31% on O3) and 23% on Cr (17% on Cr1). A mode can be low because its atoms are heavy, so these shares needn't show which atom is held most loosely.", "A separate calculation of its harmonic spectrum, by frozen waves, found no imaginary mode at its own wavevectors."]}, "run_times": {"this_property": ["Drawing of randomly displaced supercells: 2 s on 4 vCPUs (AMD EPYC).", "r²SCAN+U single point, 79 runs (spin-polarised): from 48 s (48 atoms, 12 k-points) to 12 min (80 atoms, 12 k-points) on 4 vCPUs, summing to 4.0 h.", "r²SCAN+U single point, 7 runs (80 atoms, spin-polarised): from 29 s (9 k-points) to 93 s (24 k-points) on 16 vCPUs, summing to 7.7 min.", "r²SCAN+U single point, 4 runs (spin-polarised): from 4 s (80 atoms, 2×2×2 k-mesh) to 4 s (64 atoms, 12 k-points) on one H100 GPU, summing to 16 s.", "PBEsol+U single point, 5 runs (16 atoms, spin-polarised): from 6 s (32 k-points, light settings) to 28 s (200 k-points) on 4 vCPUs, summing to 61 s.", "PBEsol+U search for the lowest filling of the orbitals, 2 runs (16 atoms, 18 k-points, spin-polarised, light settings): 4 to 7 s each on 4 vCPUs.", "PBEsol+U relaxation (16 atoms, 60 k-points, spin-polarised, 7 steps): 55 s on 4 vCPUs (Intel Xeon Platinum 8488C).", "PBEsol+U single point with band energies (16 atoms, 200 k-points, bands at 149 k-points, spin-polarised): 4 s on one H100 GPU.", "PBEsol+U single point with band energies (16 atoms, 200 k-points, bands at 82 k-points, spin-polarised): 51 s on 4 vCPUs (Intel Xeon 6975P-C).", "PBEsol+U DFPT permittivity and Born charges with their ground state (16 atoms, 147 k-points, 256-point k-mesh for the field's response in a reduced basis, spin-polarised): 2.7 min on 16 vCPUs (AMD EPYC).", "phono3py and FourPhonon, phonon Boltzmann transport with three-phonon scattering and randomly sampled four-phonon processes, after a fit of force constants to given forces (16 atoms, 490 three-phonon q-points): 8.0 min on 16 vCPUs (AMD EPYC).", "Together these used 21 vCPU-hours and 20 s of an H100."]}}